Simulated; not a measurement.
{"formula": "Mg2SiO4", "space_group": "Imma", "property": "surface energy and band edges", "of": {"face": "(0 1 0)", "termination": "half a plane of Mg, with O at 0.11 Å beneath it as cut"}, "method": {"name": "r²SCAN on a slab, with HSE06 for the band edges that are marked so", "program": "dft", "known_error": "In our tests on ten faces, ionisation energies were on average 0.4 eV off in HSE06 and 0.8 in r²SCAN, and up to 1.1 and 1.7 too low (MgO), and seven faces' affinities 0.3 and 0.4 eV off on average, and up to 0.9 and 1.2; the surface energy is untested."}, "notes": ["The band edges are the crystal's own, and leave out the face's states in the gap.", "The cut leaves half of one plane on each side, and a face that ends in a whole plane can have very different values.", "The cut breaks 29.8 Mg–O (2.05 to 2.12 Å) bonds per nm², for the two new faces together.", "The slab is bare and stoichiometric. A learned potential (PET-OMat) chose its cut and starting positions, from which r²SCAN relaxed it, with its middle held. A reconstruction may have been missed.", "The remaining notes are on the crystal's structure and ground state.", "The measured crystal that matches it was made under high pressure, and may be only metastable at normal pressure.", "A real form can lie above another if it is made at high pressure or temperature. DFT can also misrank two forms, as r²SCAN puts rutile above anatase, and hcp Co above bcc.", "The gap in r²SCAN is typically 20 to 30% too narrow, by our tests."], "caution": "Some of these results are doubtful; see the notes after them.", "structure": {"cell": {"a": 5.7, "b": 11.439, "c": 8.248}, "sites": [["Mg", "4a", 0, 0, 0], ["Mg", "4e", 0, 0.25, 0.0289], ["Mg", "8g", 0.25, 0.6275, 0.25], ["Si", "8h", 0, 0.1198, 0.3831], ["O", "4e", 0, 0.25, 0.2828], ["O", "4e", 0, 0.25, 0.7826], ["O", "8h", 0, 0.0098, 0.2553], ["O", "16j", 0.239, 0.1227, 0.4926]], "relaxed_in": "r²SCAN", "starting_structure": "a measured one from the Crystallography Open Database", "slab": {"atoms": 168, "thickness_A": 17.2, "surface_cell": {"a": 8.25, "b": 11.4, "gamma": 90.0}}}, "values": {"surface_energy_J_per_m2": 1.97, "ionisation_energy_eV": 5.88, "electron_affinity_eV": 0.29, "ionisation_energy_hse06_eV": 6.69, "electron_affinity_hse06_eV": 0.06, "gap_at_face_eV": 3.44, "filled_surface_states_above_valence_top_eV": 0.8, "empty_surface_states_below_conduction_bottom_eV": 1.35, "tensile_surface_stress_averaged_over_directions_N_per_m": -2.1, "outer_atoms_move_out_from_slab_middle_A": {"Mg": 0.25}}, "ground_state": {"method": "r²SCAN", "program": "dft", "energy_above_hull_meV_per_atom": 38, "magnetic_order": "none"}, "notes_on_the_results": {"notes": ["Relaxing moves Mg atoms by up to 1.6 Å, so the values are of a face that has rearranged, and may no longer end as it was cut.", "The remaining notes are on the crystal's structure and ground state.", "The crystal lies 38 meV per atom above another structure of this formula, a measured one (COD 9014297) in space group Pnma."]}, "run_times": {"this_property": ["The learned potential PET-OMat, first guess at the structure, which DFT may not use (28 atoms): 13 s on 4 vCPUs (AMD EPYC).", "The learned potential PET-OMat, screening and relaxations of candidate slabs, 4 runs: from 8 s (at most 128 atoms) to 13 min (at most 128 atoms, 12 faces) on 16 vCPUs (AMD EPYC), summing to 20 min.", "r²SCAN relaxation in a fixed cell, 8 runs (cell with vacuum): from 43 s (84 atoms, 6 k-points, 5 steps) to 1.7 min (252 atoms, 2 k-points, 6 steps) on 16 vCPUs (AMD EPYC), summing to 9.2 min.", "r²SCAN single point, 13 runs: from 11 s (56 atoms, 30 k-points) to 3.2 min (252 atoms, 6 k-points, cell with vacuum) on 16 vCPUs (AMD EPYC), summing to 12 min.", "r²SCAN single point, 2 runs (28 atoms): 15 s (48 k-points) and 18 s (72 k-points) on 4 vCPUs (AMD EPYC).", "r²SCAN single point with band energies, 4 runs (cell with vacuum): from 2.2 min (140 atoms, 8 k-points, bands at 18 k-points) to 4.5 min (252 atoms, 6 k-points, bands at 14 k-points) on 16 vCPUs (AMD EPYC), summing to 14 min.", "r²SCAN single point with band energies (28 atoms, 32 k-points, bands at 1 k-point): 11 s on 4 vCPUs (AMD EPYC).", "HSE06 single point (28 atoms, 32 k-points): 21 s on 16 vCPUs (AMD EPYC).", "HSE06 single point, 2 runs (cell with vacuum): 26 min (112 atoms, 4 k-points) and 58 min (168 atoms, 2 k-points) on 32 vCPUs.", "HSE06 single point, 2 runs (84 atoms, 6 k-points, cell with vacuum): 22 to 26 min each on 16 vCPUs (AMD EPYC).", "Together these used 73 vCPU-hours.", "These runs were for 4 cuts of its faces together."]}}